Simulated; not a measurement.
{"formula": "ZnAlPSe", "space_group": "R3m", "property": "lattice thermal conductivity", "of": {"temperature_K": 600}, "method": {"name": "the phonons' Boltzmann equation with three-phonon, four-phonon and isotope scattering, and wave-like tunnelling between branches, on forces from r²SCAN", "program": "The DFT code, phono3py 4.13 and FourPhonon 1.3, with our own scripts for the force constants", "known_error": "In our test of r²SCAN near 300 K on 44 crystals that are bonded in three dimensions, it lay typically 13% above single crystals' measured values and 50% above polycrystals', and one in ten was off by a factor of 2."}, "notes": ["The crystal is taken as perfectly ordered, and any mixing of its elements on one kind of site, as in a solid solution, would usually lower the conductivity, and greatly if their masses differ widely.", "The conductivity is a mean over directions, for the perfect lattice as it is at 0 K, whether or not that survives to this temperature.", "The force constants were fitted to the forces in 150 randomly displaced supercells, with Born charges found by perturbation theory with r²SCAN.", "The strongest bonds set the cubic forces' share, which says little of a loosely held atom.", "The carriers' medians are weighted by the heat that each mode carries, and that of the free path needn't be the product of the other two. These medians follow whichever modes still carry the heat, so more scattering can raise them.", "Branches are counted from the lowest at each wavevector.", "The phonons' mesh has 3,249 wavevectors, and a listed mode's share of the heat is that of all its equivalent wavevectors together. The modes nearest Γ also stand for the longer waves that the mesh misses, so their shares, and those of the lowest frequencies, depend on the mesh. The four-phonon rates are sampled at random, so the lifetime and share of a mode that is scattered mostly that way can be far off.", "Tunnelling between branches is in the conductivity, and is left out of the shares of the heat and of the medians.", "The grains' walls are taken to scatter every phonon. The values by axis within one grain have the bulk crystal's tunnelling.", "Wavevectors q are in the reciprocal axes of the conventional cell.", "The remaining notes are on the crystal's structure and ground state.", "The gap in r²SCAN is typically 20 to 30% too narrow, by our tests."], "structure": {"cell": {"a": 3.924, "c": 19.337}, "sites": [["Zn", "3a", 0, 0, 0], ["Al", "3a", 0, 0, 0.4908], ["P", "3a", 0, 0, 0.1207], ["Se", "3a", 0, 0, 0.617]], "relaxed_in": "r²SCAN", "starting_structure": "a calculated one, made by putting other elements into a structure from the Materials Project or the Crystallography Open Database and relaxing it with the learned potential PET-OMat"}, "values": {"conductivity_W_per_m_K": 11, "conductivity_by_axis_W_per_m_K": {"a": 12, "b": 12, "c": 8.9}, "isotopically_pure_conductivity_W_per_m_K": 11, "conductivity_in_100_nm_grains_W_per_m_K": 6.4, "conductivity_by_axis_within_one_100_nm_grain_W_per_m_K": {"a": 7.5, "b": 7.5, "c": 4.1}, "frequency_below_which_heat_is_carried_in_100_nm_grains_cm-1": {"50%": 85, "90%": 225}, "percent_of_heat_by_the_lowest_three_branches_in_100_nm_grains": 58, "lattice_thermal_diffusivity_mm2_per_s": 5.8, "isochoric_heat_capacity_MJ_per_m3_K": 1.87, "heat_carriers": {"median_free_path_nm": 55, "median_speed_km_per_s": 2.9, "median_lifetime_ps": 21, "percent_of_heat_capacity_that_carries_half_the_heat": 1.7}, "frequency_below_which_heat_is_carried_cm-1": {"50%": 59, "90%": 168}, "percent_of_heat_by_frequency_cm-1": {"0 to 25": 11, "25 to 50": 31, "50 to 75": 20, "75 to 100": 9, "100 to 125": 5, "125 to 150": 7, "150 to 175": 7, "175 to 200": 2, "200 to 225": 1, "225 to 250": 2, "over 250": 4}, "percent_of_heat_by_branch": {"1": 27, "2": 27, "3": 19, "4": 12, "5": 7, "6": 2, "7 to 12": 7}, "modes_that_carry_the_most_heat": [{"branch": 2, "at": "q = (1/19, 0, 0)", "equivalent_wavevectors": 6, "frequency_cm-1": 17, "speed_km_per_s": 3.2, "lifetime_ps": 240, "percent_of_heat": 3.4}, {"branch": 1, "at": "q = (1/19, 0, 1/3)", "equivalent_wavevectors": 6, "frequency_cm-1": 26, "speed_km_per_s": 3.2, "lifetime_ps": 200, "percent_of_heat": 2.8}, {"branch": 1, "at": "q = (1/19, 0, 0)", "equivalent_wavevectors": 6, "frequency_cm-1": 16, "speed_km_per_s": 3.1, "lifetime_ps": 190, "percent_of_heat": 2.5}, {"branch": 3, "at": "q = (1/19, 0, 1/3)", "equivalent_wavevectors": 6, "frequency_cm-1": 42, "speed_km_per_s": 5.3, "lifetime_ps": 60, "percent_of_heat": 2.3}, {"branch": 3, "at": "q = (1/19, 0, 0)", "equivalent_wavevectors": 6, "frequency_cm-1": 30, "speed_km_per_s": 5.5, "lifetime_ps": 52, "percent_of_heat": 2.2}, {"branch": 3, "at": "q = (0, 0, 1/3)", "equivalent_wavevectors": 2, "frequency_cm-1": 36, "speed_km_per_s": 6.2, "lifetime_ps": 91, "percent_of_heat": 2.1}, {"branch": 3, "at": "q = (0, 1/19, 1/3)", "equivalent_wavevectors": 6, "frequency_cm-1": 44, "speed_km_per_s": 5.2, "lifetime_ps": 47, "percent_of_heat": 1.8}, {"branch": 1, "at": "q = (0, 1/19, 1/3)", "equivalent_wavevectors": 6, "frequency_cm-1": 20, "speed_km_per_s": 2.5, "lifetime_ps": 200, "percent_of_heat": 1.7}], "heat_capacity_weighted_anharmonic_linewidth_percent_of_frequency": 1.9, "cubic_forces_at_classical_thermal_displacements_percent_of_harmonic": 25, "four_phonon_percent_of_heat_carrying_phonons_scattering": 21, "tunnelling_percent_of_conductivity": 1}, "ground_state": {"method": "r²SCAN", "program": "dft", "energy_above_hull_meV_per_atom": 9, "magnetic_order": "none"}, "notes_on_the_results": {"notes": ["The conductivity would be 31% higher without four-phonon scattering, and 2% lower in the relaxation-time approximation.", "Our own correction for the longest sound waves, which phono3py's mesh samples poorly, gives 10% of the conductivity.", "By the fitted force constants, the lowest optical mode at Γ is 83 cm⁻¹, moving the atoms mostly perpendicular to c, with 37% of its kinetic energy on P, 34% on Al, 18% on Zn and 11% on Se; and the lowest mode of the waves that double the cell, at q = (0, 0, 3/2), is 50 cm⁻¹, moving the atoms mostly perpendicular to c, with 51% of its kinetic energy on Zn and 49% on Se.", "A separate calculation of its harmonic spectrum, by frozen waves, found no imaginary mode at its own wavevectors."]}, "run_times": {"this_property": ["Drawing of randomly displaced supercells: 1 s on 4 vCPUs (AMD EPYC).", "r²SCAN single point, 18 runs: from 9 s (28 atoms, 18 k-points) to 18 s (32 atoms, 24 k-points) on 16 vCPUs (AMD EPYC), summing to 3.8 min.", "r²SCAN single point, 136 runs: from 9 s (20 atoms, 15 k-points) to 33 s (28 atoms, 15 k-points) on 4 vCPUs (AMD EPYC), summing to 40 min.", "r²SCAN DFPT permittivity and Born charges with their ground state (4 atoms, 196 k-points, further k-points of its own for the field's response): 23 s on 4 vCPUs (AMD EPYC).", "phono3py and FourPhonon, phonon Boltzmann transport with three-phonon scattering and randomly sampled four-phonon processes, after a fit of force constants to given forces (4 atoms, 3,249 three-phonon q-points): 2.2 min on 16 vCPUs (AMD EPYC).", "Together these used 4.3 vCPU-hours."]}}